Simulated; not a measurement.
{"formula": "Sr3GaN3", "space_group": "P6_3/m", "property": "surface energy and band edges", "of": {"face": "(1 0 -1 0)", "termination": "Sr, with N at 0.16 Å and Sr at 1.40 Å beneath it as cut"}, "method": {"name": "r²SCAN on a slab, with HSE06 for the band edges that are marked so", "program": "dft", "known_error": "In our tests on ten faces, ionisation energies were on average 0.4 eV off in HSE06 and 0.8 in r²SCAN, and up to 1.1 and 1.7 too low (MgO), and seven faces' affinities 0.3 and 0.4 eV off on average, and up to 0.9 and 1.2; the surface energy is untested."}, "notes": ["The band edges are the crystal's own, and leave out the face's states in the gap.", "The cut breaks 14.7 Sr–N (2.55 to 2.72 Å) bonds per nm², for the two new faces together.", "The slab is bare and stoichiometric. A learned potential (PET-OMat) chose its cut and starting positions, from which r²SCAN relaxed it, with its middle held. A reconstruction may have been missed."], "values": {"surface_energy_J_per_m2": 1.05, "ionisation_energy_eV": 3.05, "electron_affinity_eV": 2.16, "ionisation_energy_hse06_eV": 3.39, "electron_affinity_hse06_eV": 1.97, "gap_at_face_eV": 0.57, "filled_surface_states_above_valence_top_eV": 0.32, "tensile_surface_stress_averaged_over_directions_N_per_m": 1.2, "outer_atoms_move_out_from_slab_middle_A": {"Sr": -0.05}}, "structure": {"cell": {"a": 7.57, "c": 5.408}, "sites": [["Sr", "6h", 0.358, 0.0719, 0.25], ["Ga", "2c", "1/3", "2/3", 0.25], ["N", "6h", 0.0956, 0.693, 0.25]], "relaxed_in": "r²SCAN", "starting_structure": "a measured one from the Crystallography Open Database", "slab": {"atoms": 42, "thickness_A": 19.7, "surface_cell": {"a": 5.41, "b": 7.57, "gamma": 90.0}}}, "ground_state": {"method": "r²SCAN", "program": "dft", "energy_above_hull_meV_per_atom": 0, "magnetic_order": "none"}, "notes_on_the_results": {"notes": ["The remaining notes are on the crystal's structure and ground state.", "At its size, the gap in r²SCAN is typically 20 to 40% too narrow, by our tests, and can be under half the real one."]}, "run_times": {"this_property": ["The learned potential PET-OMat, first guess at the structure, which DFT may not use (14 atoms): 9 s on 4 vCPUs (AMD EPYC).", "The learned potential PET-OMat, screening and relaxations of candidate slabs, 3 runs (at most 128 atoms): from 61 s (1 face) to 4.6 min (13 faces) on 16 vCPUs (Intel Xeon), summing to 6.8 min.", "r²SCAN relaxation in a fixed cell, 2 runs (9 k-points, cell with vacuum, 4 steps): 31 s (28 atoms) and 42 s (42 atoms) on 4 vCPUs (Intel Xeon).", "r²SCAN relaxation in a fixed cell (28 atoms, 15 k-points, cell with vacuum, 6 steps): 3 s on one H100 GPU.", "r²SCAN single point, 4 runs: from 6 s (14 atoms, 112 k-points) to 42 s (42 atoms, 16 k-points, cell with vacuum) on 4 vCPUs, summing to 94 s.", "r²SCAN single point (28 atoms, 24 k-points, cell with vacuum): 12 s on 16 vCPUs (AMD EPYC).", "r²SCAN single point with band energies, 3 runs (cell with vacuum): from 24 s (42 atoms, 16 k-points, bands at 8 k-points) to 94 s (70 atoms, 16 k-points, bands at 17 k-points) on 16 vCPUs (AMD EPYC), summing to 2.8 min.", "r²SCAN single point with band energies (14 atoms, 80 k-points, bands at 1 k-point): 9 s on 4 vCPUs (AMD EPYC).", "HSE06 single point with band energies (14 atoms, 80 k-points, bands at 1 k-point): 24 s on 16 vCPUs (AMD EPYC).", "r²SCAN single point, 3 runs: from 16 s (28 atoms, 9 k-points, cell with vacuum) to 33 s (14 atoms, 144 k-points) on 4 vCPUs (AMD EPYC), summing to 72 s.", "r²SCAN single point, 4 runs (cell with vacuum): from 19 s (42 atoms, 6 k-points) to 59 s (70 atoms, 16 k-points) on 16 vCPUs (AMD EPYC), summing to 2.4 min.", "HSE06 single point, 3 runs (cell with vacuum): from 28 s (28 atoms, 9 k-points) to 1.9 min (42 atoms, 6 k-points) on 16 vCPUs (AMD EPYC), summing to 2.9 min.", "r²SCAN relaxation in a fixed cell, 3 runs (cell with vacuum): from 24 s (42 atoms, 15 k-points, 5 steps) to 42 s (70 atoms, 9 k-points, 5 steps) on 16 vCPUs (AMD EPYC), summing to 98 s.", "r²SCAN single point with band energies (14 atoms, 96 k-points, bands at 1 k-point): 9 s on 4 vCPUs (Intel Xeon Platinum 8488C).", "Together these used 4.8 vCPU-hours and 3 s of an H100.", "These runs were for 3 cuts of its faces together."]}}